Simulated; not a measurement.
{"formula": "BaCu2F8", "space_group": "I422", "property": "elastic stiffness", "method": {"name": "r²SCAN, from the stresses under small strains with the atoms relaxed, at 0 K", "program": "dft", "known_error": "In our tests of r²SCAN on semiconductors and insulators without moments, the bulk modulus was typically 6% from the measured one (167 crystals), and the shear modulus 4%, mostly too high (57)."}, "notes": ["The remaining notes are on the crystal's structure and ground state.", "In our tests on oxides and fluorides of Cu or Ag that is beyond divalent, the gap in r²SCAN was typically 45 to 65% narrower than HSE06's, which may itself be too wide."], "caution": "Some of these results are doubtful; see the notes after them.", "structure": {"cell": {"a": 5.521, "c": 11.716}, "sites": [["Ba", "2a", 0, 0, 0], ["Cu", "4d", 0, 0.5, 0.25], ["F", "16k", 0.1582, 0.3388, 0.855]], "relaxed_in": "r²SCAN", "starting_structure": "a calculated one, made by putting other elements into a structure from the Materials Project or the Crystallography Open Database and relaxing it with the learned potential PET-OMat"}, "values": {"bulk_modulus_GPa": null, "shear_modulus_GPa": null, "young_modulus_GPa": null, "poisson_ratio": null, "elastically_stable": null, "elastic_constants_GPa": null, "density_g_per_cm3": 3.87}, "ground_state": {"method": "r²SCAN", "program": "dft", "energy_above_hull_meV_per_atom": 90, "magnetic_order": "none"}, "notes_on_the_results": {"notes": ["A strain of about 1% moves atoms by up to 0.65 Å, and that cell ends about 18 meV per atom below the relaxed crystal. So the crystal is unstable, or only a small barrier keeps it from a lower structure, and there are no reliable elastic constants. Atoms of the site F move furthest, one of them roughly along [10−1], under the strain ε₂ = −1%, ε₅ = +1.5% (x along a and y in the plane of a and b).", "A linear fit to the stresses all the same gives, in GPa, C₁₁ = 24.2, C₁₂ = 10.7, C₁₃ = 19.1, C₃₃ = 68.1, C₄₄ = −26.4, C₆₆ = 13.2 (atoms relaxed under strains of about 1%, x along a and y in the plane of a and b). By those the crystal would be mechanically unstable, but such a fit can't show that it is. These numbers may be far off, and don't count as results.", "That fit includes the lower structure's stress, so its numbers aren't this crystal's.", "The remaining notes are on the crystal's structure and ground state.", "Another structure of this formula, one built by analogy with a form of BaAu₂F₈, in space group I-4, lies 27 meV per atom below the crystal."]}, "run_times": {"this_property": ["r²SCAN relaxation in a fixed cell for the elastic constants, 4 runs (11 atoms, 147 k-points): from 14 s (4 steps) to 52 s (8 steps) on 16 vCPUs (Intel Xeon), summing to 2.0 min."]}}